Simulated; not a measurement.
{"formula": "In2GeTe", "space_group": "I-42d", "property": "effective masses", "method": {"name": "r²SCAN+rVV10 without spin–orbit coupling or phonons, as the bare bands' conductivity masses, averaged over each edge's carriers at 300 K", "program": "The DFT code and BoltzTraP2 26.3.1", "known_error": "In our tests against HSE06 with spin–orbit coupling, r²SCAN's mean masses were 8% off for the electrons of 12 semiconductors and 13% off for the holes of nine, which were mostly too light."}, "notes": ["A carrier's mass is the harmonic mean over directions.", "The distance to the next band is the least at one k-point, among the states within 0.1 eV of the edge.", "A density-of-states mass gives the effective density of states at 300 K, and can lie under the conductivity mass where a band isn't parabolic.", "Spin–orbit coupling on its heavy atoms can change the masses markedly.", "Spin–orbit coupling splits a degenerate valence top, and can make the holes' density-of-states mass lighter.", "The remaining notes are on the crystal's structure and ground state.", "The ground state's two gaps alone don't show whether spin–orbit coupling has inverted the bands.", "With spin–orbit coupling a gap in r²SCAN+rVV10 is usually too narrow, unless the bands are inverted, so it needn't be nearer the real one than the gap without."], "caution": "Some of these results are doubtful; see the notes after them.", "values": {"electron_mass_mₑ": 0.027, "electron_masses_by_direction_mₑ": {"in the ab plane": 0.025, "along c": 0.032}, "electron_density_of_states_mass_mₑ": 0.023, "effective_density_of_conduction_states_at_300_K_per_cm3": 8.8e+16, "conduction_bottom_at": "Γ", "distance_to_the_next_conduction_band_eV": 1.14, "hole_mass_mₑ": 0.37, "hole_masses_by_direction_mₑ": {"in the ab plane": 0.34, "along c": 0.43}, "hole_density_of_states_mass_mₑ": 1.1, "effective_density_of_valence_states_at_300_K_per_cm3": 2.8e+19, "valence_top_at": "Γ", "distance_to_the_next_valence_band_eV": 0.0}, "structure": {"cell": {"a": 6.358, "c": 12.748}, "sites": [["In", "8d", 0.206, 0.25, 0.125], ["Ge", "4a", 0, 0, 0], ["Te", "4b", 0, 0, 0.5]], "relaxed_in": "r²SCAN+rVV10", "starting_structure": "a calculated one from the Alexandria database"}, "ground_state": {"method": "r²SCAN+rVV10", "program": "dft", "energy_above_hull_meV_per_atom": 6, "magnetic_order": "none"}, "notes_on_the_results": {"notes": ["Two bands meet at the valence top.", "Spin–orbit coupling may invert these bands, which would make these masses false.", "The remaining notes are on the crystal's structure and ground state.", "In r²SCAN+rVV10, a gap as narrow as this crystal's is often half the real one, or less."]}, "run_times": {"this_property": ["r²SCAN+rVV10 single point with band energies, 2 runs (8 atoms, 5×5×5 k-mesh): 21 s (bands at 1 k-point) and 34 s (bands at 27 k-points) on 4 vCPUs (AMD EPYC).", "r²SCAN+rVV10 single point with band energies, 5 runs (8 atoms, 5×5×5 k-mesh): from 16 s (bands at 106 k-points) to 67 s (bands at 320 k-points) on 16 vCPUs, summing to 3.5 min.", "BoltzTraP2, band interpolation and Boltzmann transport (8 atoms, 4 bands, 611 irreducible k-points): 11 s on 4 vCPUs (AMD EPYC).", "Together these used 60 vCPU-minutes."]}}